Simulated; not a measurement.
{"formula": "LiSbF6", "space_group": "R-3", "property": "point defect", "of": {"defect": "Pm on Li's site"}, "method": {"name": "r²SCAN supercell at one k-point, searched from several starting structures in PBEsol, corrected for its size, and set against HSE06's band edges, with the 4f electrons of Pm held in the core, as many as Pm³⁺ has", "program": "VASP 6.6.1, with our DFT code for the band edges and the permittivity, and pydefect 0.10.1 for the correction", "known_error": "This sort of defect wasn't checked systematically, but donors' levels deeper than 0.1 eV were 0.4 eV from measured ones on average, and anion vacancies' 0.6 eV; any level at which the 4f shell of Pm gains or loses an electron is missing, and so is any charge that needs one; formation energies were 0.5 eV off for Schottky and Frenkel pairs, nearly all in halides, and a like calculation of neutral oxygen vacancies was 0.8 eV off."}, "notes": ["Charges from +2 to −2 were calculated, in a supercell of 64 atoms whose images lie 10.2 Å apart. There, at one mean-value k-point, away from Γ, VASP relaxed 16 defect structures with PBEsol, and then, with r²SCAN, the best at each charge that the defect held. A relaxation stops, often at its first step in the second functional, once it is predicted to gain under 4 meV more in the first or 8 meV in the second, and that gain is counted. One that runs out of steps may have up to 50 meV left. The size correction (after Kumagai and Oba) uses a static permittivity of 4.7 to 5.2 by axis.", "Each charge's spin was chosen at a k-point that splits degenerate levels, and in PBEsol unless another came close there, so a higher one may be the true one. Only the nearest neighbours are listed, so longer bonds may be left out.", "The remaining notes are on the crystal's structure and ground state.", "The gap of a halide in r²SCAN is typically 25 to 35% too narrow, by our tests."], "caution": "Some of these results are doubtful; see the notes after them.", "structure": {"cell": {"a": 5.09, "c": 13.609}, "sites": [["Li", "3a", 0, 0, 0], ["Sb", "3b", 0, 0, 0.5], ["F", "18f", 0.0113, 0.3856, 0.2471]], "relaxed_in": "r²SCAN", "starting_structure": "a calculated one from the Materials Project"}, "values": {"stable_charges": null, "transition_levels": null, "formation_energy_with_fermi_level_at_valence_band_top_eV": null, "formation_energy_with_fermi_level_in_mid_gap_eV": null}, "ground_state": {"method": "r²SCAN", "program": "our DFT code", "energy_above_hull_meV_per_atom": 0, "magnetic_order": "none"}, "notes_on_the_results": {"notes": ["The band edges are HSE06's, by our DFT code, 7.8 eV apart. Aligned by the mean electrostatic potential, HSE06's valence-band top lies 1.16 eV below r²SCAN's, and its conduction-band bottom 0.48 eV above r²SCAN's, whose gap is 6.12 eV with the supercell's settings. These values leave out spin–orbit coupling, which hardly changes the ground state's gap. Unless it is said below, a deep level stays put while those edges move, so its depth changes by that edge's shift.", "The defect's levels aren't settled, since at a charge of 0, −1 and −2 the whole cell rearranged. Started from the same rearrangement, the perfect supercell gains nothing that matters in PBEsol, so the rearrangement is the defect's own, and reaches too far for this cell.", "The study goes on without counting those runs of the defect, so none of the numbers below is settled. That leaves no calculated state at a charge of −1 and −2, though one there may be stable. It may lie far lower, so any formation energy below may be far too high, and any charge beyond those that were calculated is a guess. As the Fermi level rises through the gap, the defect's charge goes from +2 to +1, then 0. (+2/+1) lies 4.25 eV above the valence-band top and 3.51 eV below the conduction-band bottom: its electron traps itself on a single Sb (one with 6 F neighbours). That comes from the closed shell's own orbital, counted from the band edge, which avoids the self-interaction that spreads such a carrier. This level moves with that edge, so HSE06's shift is no part of its depth. In our tests an electron that spreads this far over its neighbours came out up to 1 eV deeper than in HSE06, where that charge often wasn't stable. (+1/0) isn't settled: it comes out 7.58 eV above the valence-band top and 0.18 eV below the conduction-band bottom, but would move towards the trapped electron's level by as much as that one is too deep. The crossing (+2/0) doesn't depend on that, and lies 5.92 eV above the valence-band top.", "At a charge of +2, it has 6 F at 2.25 Å, where Li had 6 F at 2.01 Å. At a charge of 0, with two unpaired electrons and 53% of the atoms' spin on two Sb and two F, it has 8 F at 2.21 to 2.48 Å, where Li had 6 F at 2.01 Å, and lies 0.7 Å off the site, and 3 F atoms have moved 0.7 to 0.9 Å off their sites. At a charge of +1 the defect has the trapped electron. 37% of its orbital is on one Sb, with 55% in all on five F nearby. The Sb's 6 bonds to F, of 1.88 to 1.96 Å, lengthen by between 0.05 and 0.29 Å.", "Formation energy, not settled: 0.57 eV with the Fermi level in mid-gap (−7.19 eV at the valence-band top and 4.64 eV at the conduction-band bottom), under the conditions of growth that favour the defect most, with chemical potentials, counted from the elements at 0 K, of −9.55 eV for Pm and −3.67 eV for Li, in equilibrium with solid PmF₃ (structure by analogy) and solid SbF₃ from the Materials Project. Where the energy is below zero, the defect would form until it had moved the Fermi level.", "At a charge of +1 the defect can capture a hole from the valence-band top, which frees 4.25 eV. Its luminescence isn't settled, since its levels aren't, so these numbers are only for information. The atoms then move, by 9.5 amu^½ Å in mass-weighted distance, and give 2.34 eV to phonons, so the emission peaks at 1.92 eV. Of that relaxation, 0.66 eV is the correction for the cell's size, mostly for the ions' polarisation beyond it. The motion and its forces are only those within the cell. By the forces that set off that motion, the phonons' mean energy is 55 meV, and so the Huang–Rhys factor is 43. That makes the band 0.84 eV wide at half its height in the cold, and 0.95 eV at 300 K. The two states' parabolas cross 0.39 eV up, which is the classical barrier to capture without light. Any error in HSE06's gap passes into these energies.", "At a charge of 0, −1 and −2 at least one starting structure didn't settle, or rearranged the whole cell, and is left out. The 4f electrons of Pm are held in the core, so any band edge, level or trapping that they would bring is left out.", "These further numbers aren't settled. States at a charge of 0, −1 and −2 aren't counted, since the whole cell rearranged. If they are counted, then by r²SCAN's own states, at +2, +1, 0, −1 and −2, without the trapped one, (+2/0) lies 2.55 eV below the conduction-band bottom, (0/−2) lies 1.21 eV below the conduction-band bottom and the uncounted state at a charge of −1 misses being stable by 0.42 eV.", "The remaining notes are on the crystal's structure and ground state.", "Learned potentials relaxed some other structures of this formula and put them higher, and DFT didn't calculate them, so one may still be lower."]}, "run_times": {"this_property": ["Our DFT code, r²SCAN single point (8 atoms, 98 k-points): 5 s on 4 vCPUs (AMD EPYC).", "Our DFT code, HSE06 single point with band energies (8 atoms, 4×4×4 k-mesh, bands at 1 k-point): 11 s on 16 vCPUs (AMD EPYC).", "Our DFT code, r²SCAN single point with band energies (8 atoms, 6×6×6 k-mesh, bands at 4 k-points): 4 s on 4 vCPUs (AMD EPYC).", "Our DFT code, r²SCAN DFPT Γ-point phonons, permittivity and Born charges with their ground state (8 atoms, 98 k-points, further k-points of its own for the field's response): 11 s on 16 vCPUs (AMD EPYC).", "pydefect, finite-size charge corrections, 20 runs: 2 to 3 s each on 4 vCPUs (AMD EPYC), summing to 43 s.", "Its runs, timed or not, include those on the perfect crystal, and any on an element, but not those behind its hull of competing phases."]}}